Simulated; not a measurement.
{"material": "amorphous Mg₀.₈Ta₀.₂O₁.₃ on GaN", "family": "amorphous insulators on GaN and silicon carbide", "design": {"channel": "GaN", "host": "Mg", "guest": "Ta", "share": 0.2, "nitrogen": 0}, "what": "one cell of amorphous Mg₀.₈Ta₀.₂O₁.₃", "formula": "Mg40Ta10O65", "method": "Quenched from the melt with the learned potential PET-MAD, which also gave the vibrations, and relaxed with its cell in r²SCAN (our DFT code). The gap with vibrations is from one snapshot, so its difference from the gap at rest is noisy. A gap is at Γ. It passes over one filled level for every 20 anions, and up to as many empty ones that are spread over fewer than ten atoms. The optical permittivity is from r²SCAN in VASP.", "check_against_measurements": {"summary": "Barriers for holes were compared with 18 photoemission values from three groups, mostly of simple oxides on GaN. A change of insulator within one group's values was 0.63 eV off, against 1.03 eV for predicting no change, but among the metal oxides alone it was hardly better than predicting no change. Barriers for electrons failed the same check (1.6 eV off, no better than no change), and oxynitrides, the interface's own dipole and the other properties are unchecked.", "properties": {"barrier for holes": {"bar": "missed, with an error in a change of 0.63 eV, where 0.5 was allowed and predicting no change gives 1.03", "least_change_taken_as_resolved": "0.65 eV"}}, "failed": {"barrier for electrons": "an error in a change of 1.63 eV, against a bar of 0.50 and 1.60 for predicting no change"}}, "known_limit": "Against 12 measured cases on GaN and SiC, ten of this method's conduction edges were within about 0.8 eV, as often high as low. MgO's was about 3 eV too low, and that of an oxide of Al and Ti 1.5 eV too high. So a change in the barrier for electrons between insulators was no better than predicting none.", "caveats": ["By our own rule, a cell is partly crystallised if its cations' strongest Bragg peak is over half a perfect crystal's. Glassy ones have 0.15 to 0.4 of it, and some lie between.", "The hybrid's gaps of these glasses can miss those of real films by about 2 eV either way. Silica's is 9.9 eV against a measured 8.9 (Afanas'ev and Stesmans, 2000), and MgO's barriers on GaN are 2.3 eV for holes and 0.1 for electrons, against a measured 1.2 and 2.8 (Supardan and colleagues, 2019)."], "quench_ps": 14.7, "partly_crystallised": false, "density_g_cm3": 4.7, "optical_permittivity_zz": 3.202, "gap_ev": {"r2scan": 4.124, "hse06": 5.141, "dielectric_dependent_pbe0": 6.468, "dielectric_dependent_pbe0_with_vibrations": 6.261}, "cations": {"Mg": {"anions_around": 4.775, "median_bond_angstrom": 2.032}, "Ta": {"anions_around": 5.8, "median_bond_angstrom": 1.971}}, "largest_force_left_ev_angstrom": 0.055, "structure_from_learned_potential": {"lattice_angstrom": [[11.07, 0.0, 0.0], [0.0, 11.07, 0.0], [0.0, 0.0, 11.07]], "sites_fractional": [["O", 0.6681, 0.2935, 0.8576], ["O", 0.7387, 0.1664, 0.1155], ["O", 0.4446, 0.6562, 0.6827], ["O", 0.1167, 0.6296, 0.9624], ["Mg", 0.9791, 0.9299, 0.1126], ["O", 0.2458, 0.792, 0.1619], ["O", 0.0919, 0.4259, 0.8656], ["Mg", 0.8106, 0.9933, 0.7648], ["Mg", 0.5623, 0.4022, 0.9468], ["Mg", 0.239, 0.0603, 0.218], ["O", 0.6178, 0.5539, 0.8609], ["Mg", 0.3443, 0.0556, 0.6599], ["Mg", 0.6868, 0.8723, 0.9853], ["Ta", 0.4661, 0.6574, 0.8457], ["Mg", 0.985, 0.1227, 0.3288], ["O", 0.6482, 0.8972, 0.3655], ["Mg", 0.8514, 0.286, 0.8757], ["Mg", 0.965, 0.7351, 0.8937], ["Mg", 0.068, 0.0207, 0.8526], ["Mg", 0.0536, 0.714, 0.5797], ["O", 0.2004, 0.7077, 0.4716], ["O", 0.7035, 0.6084, 0.6089], ["O", 0.013, 0.5486, 0.4882], ["O", 0.8037, 0.1705, 0.7142], ["Mg", 0.6108, 0.2046, 0.7063], ["Mg", 0.0066, 0.5039, 0.7035], ["O", 0.4274, 0.4269, 0.1895], ["O", 0.3322, 0.9856, 0.0624], ["O", 0.3735, 0.1794, 0.5313], ["O", 0.9289, 0.2779, 0.2673], ["O", 0.7898, 0.7658, 0.8833], ["Mg", 0.4787, 0.2491, 0.2107], ["O", 0.4674, 0.9342, 0.5973], ["Ta", 0.788, 0.3209, 0.1742], ["Ta", 0.1588, 0.2676, 0.7986], ["O", 0.8353, 0.024, 0.3384], ["Mg", 0.2326, 0.5541, 0.8318], ["Mg", 0.2028, 0.7901, 0.9923], ["O", 0.8309, 0.4893, 0.2766], ["O", 0.1681, 0.3877, 0.1016], ["O", 0.1337, 0.0755, 0.4255], ["O", 0.6344, 0.1449, 0.531], ["O", 0.4617, 0.0995, 0.7918], ["O", 0.7105, 0.673, 0.1463], ["Mg", 0.63, 0.157, 0.9657], ["Ta", 0.8694, 0.6445, 0.2082], ["O", 0.5443, 0.8038, 0.8811], ["Ta", 0.0451, 0.4931, 0.0371], ["O", 0.2938, 0.3403, 0.7389], ["O", 0.9349, 0.1282, 0.5225], ["Ta", 0.078, 0.9943, 0.574], ["Mg", 0.1485, 0.7009, 0.2771], ["Mg", 0.5537, 0.9461, 0.7668], ["Ta", 0.688, 0.0059, 0.2311], ["O", 0.9591, 0.6759, 0.7234], ["Mg", 0.6913, 0.4642, 0.7227], ["O", 0.6538, 0.3228, 0.2812], ["O", 0.1745, 0.1078, 0.723], ["O", 0.4833, 0.7227, 0.4557], ["O", 0.5688, 0.926, 0.123], ["Mg", 0.3787, 0.116, 0.9497], ["Mg", 0.3373, 0.366, 0.0294], ["O", 0.8596, 0.4047, 0.7371], ["Mg", 0.4183, 0.596, 0.3357], ["O", 0.2487, 0.5611, 0.3147], ["O", 0.234, 0.2205, 0.9505], ["O", 0.7288, 0.8975, 0.6345], ["O", 0.3102, 0.7201, 0.8752], ["O", 0.0055, 0.183, 0.8916], ["O", 0.3676, 0.4812, 0.5045], ["O", 0.1763, 0.5598, 0.6609], ["Ta", 0.8943, 0.2724, 0.6122], ["O", 0.9228, 0.3578, 0.0377], ["Mg", 0.2608, 0.3952, 0.2567], ["Mg", 0.7685, 0.0364, 0.5115], ["Mg", 0.3482, 0.7951, 0.5498], ["Mg", 0.5943, 0.4854, 0.212], ["O", 0.0672, 0.0766, 0.1683], ["O", 0.5755, 0.3737, 0.6181], ["Mg", 0.7337, 0.6135, 0.9764], ["Mg", 0.7723, 0.549, 0.4528], ["O", 0.0349, 0.5533, 0.2054], ["Mg", 0.8879, 0.8555, 0.3639], ["O", 0.6933, 0.4345, 0.0725], ["Mg", 0.6215, 0.7226, 0.3115], ["O", 0.3949, 0.4966, 0.9164], ["O", 0.4735, 0.7135, 0.2092], ["O", 0.6824, 0.0152, 0.8779], ["Mg", 0.7887, 0.7322, 0.706], ["Mg", 0.241, 0.2134, 0.426], ["O", 0.8014, 0.9273, 0.1192], ["Mg", 0.0692, 0.2218, 0.061], ["O", 0.5646, 0.1121, 0.2855], ["O", 0.9004, 0.6052, 0.0301], ["Ta", 0.4033, 0.8682, 0.1787], ["O", 0.8172, 0.3662, 0.4932], ["O", 0.9842, 0.7837, 0.2302], ["Ta", 0.1999, 0.5297, 0.4887], ["O", 0.2187, 0.9109, 0.6119], ["Mg", 0.6457, 0.3077, 0.4599], ["O", 0.3047, 0.2185, 0.26], ["O", 0.0546, 0.8815, 0.9582], ["O", 0.5993, 0.5424, 0.3766], ["Mg", 0.4035, 0.339, 0.6047], ["Mg", 0.597, 0.8331, 0.5314], ["Mg", 0.9882, 0.4252, 0.3538], ["O", 0.0551, 0.314, 0.6508], ["O", 0.9956, 0.8659, 0.4994], ["O", 0.9763, 0.9708, 0.7151], ["Mg", 0.4897, 0.0629, 0.4473], ["O", 0.1549, 0.3698, 0.4101], ["O", 0.3695, 0.955, 0.3161], ["O", 0.8037, 0.7039, 0.3641], ["O", 0.4807, 0.2437, 0.0261], ["Mg", 0.5316, 0.5702, 0.5476]]}, "structure_after_r2scan": {"lattice_angstrom": [[11.029, 0.021, 0.193], [0.021, 11.027, 0.449], [0.193, 0.449, 11.124]], "sites_fractional": [["O", 0.6707, 0.3007, 0.8621], ["O", 0.7335, 0.1752, 0.1172], ["O", 0.5461, 0.7675, 0.7335], ["O", 0.1195, 0.6201, 0.9287], ["Mg", 0.9885, 0.9281, 0.1109], ["O", 0.2646, 0.7514, 0.1174], ["O", 0.0844, 0.4164, 0.8612], ["Mg", 0.8033, 0.9801, 0.7817], ["Mg", 0.5628, 0.4036, 0.9592], ["Mg", 0.2523, 0.0492, 0.2099], ["O", 0.625, 0.5628, 0.863], ["Mg", 0.3444, 0.0601, 0.6557], ["Mg", 0.6923, 0.8638, 0.0175], ["Ta", 0.4754, 0.6716, 0.8657], ["Mg", 0.9882, 0.1166, 0.3213], ["O", 0.6683, 0.8802, 0.376], ["Mg", 0.8552, 0.2841, 0.8788], ["Mg", 0.9589, 0.7416, 0.8821], ["Mg", 0.0679, 0.0173, 0.8525], ["Mg", 0.0771, 0.7271, 0.5931], ["O", 0.1892, 0.7069, 0.4443], ["O", 0.7068, 0.6063, 0.6131], ["O", 0.0053, 0.539, 0.4782], ["O", 0.8035, 0.169, 0.7262], ["Mg", 0.6139, 0.212, 0.7102], ["Mg", 0.0017, 0.5106, 0.7178], ["O", 0.4271, 0.4133, 0.1611], ["O", 0.3458, 0.9827, 0.0584], ["O", 0.3665, 0.2004, 0.5314], ["O", 0.93, 0.2737, 0.2569], ["O", 0.7826, 0.7841, 0.8824], ["Mg", 0.4785, 0.24, 0.2018], ["O", 0.4435, 0.956, 0.5553], ["Ta", 0.7826, 0.3273, 0.1758], ["Ta", 0.1585, 0.2621, 0.8014], ["O", 0.8329, 0.0304, 0.3424], ["Mg", 0.2457, 0.5412, 0.8059], ["Mg", 0.2062, 0.7696, 0.9577], ["O", 0.8336, 0.4837, 0.2603], ["O", 0.1653, 0.3846, 0.0958], ["O", 0.131, 0.0725, 0.4284], ["O", 0.6418, 0.1734, 0.5333], ["O", 0.4666, 0.0971, 0.7755], ["O", 0.7256, 0.6971, 0.1393], ["Mg", 0.6335, 0.153, 0.9728], ["Ta", 0.8763, 0.6459, 0.205], ["O", 0.5055, 0.77, 0.9872], ["Ta", 0.0434, 0.492, 0.0261], ["O", 0.2908, 0.3563, 0.7475], ["O", 0.9301, 0.1293, 0.5245], ["Ta", 0.0561, 0.9838, 0.5693], ["Mg", 0.1552, 0.6949, 0.2545], ["Mg", 0.5637, 0.9449, 0.7686], ["Ta", 0.689, 0.0051, 0.2401], ["O", 0.9445, 0.6802, 0.7188], ["Mg", 0.6904, 0.4592, 0.7365], ["O", 0.6465, 0.3208, 0.2822], ["O", 0.1926, 0.101, 0.7438], ["O", 0.4785, 0.7191, 0.4777], ["O", 0.5747, 0.9227, 0.1449], ["Mg", 0.3817, 0.1145, 0.9363], ["Mg", 0.334, 0.3564, 0.0184], ["O", 0.8614, 0.4027, 0.729], ["Mg", 0.4134, 0.603, 0.3687], ["O", 0.2586, 0.5558, 0.3103], ["O", 0.2338, 0.2175, 0.9549], ["O", 0.7134, 0.9188, 0.6429], ["O", 0.3157, 0.7157, 0.8266], ["O", 0.0067, 0.1771, 0.8989], ["O", 0.3552, 0.4947, 0.5203], ["O", 0.1613, 0.5673, 0.6501], ["Ta", 0.8964, 0.2702, 0.6147], ["O", 0.9163, 0.3635, 0.0292], ["Mg", 0.2633, 0.3968, 0.2443], ["Mg", 0.7644, 0.0484, 0.5134], ["Mg", 0.3311, 0.8369, 0.4786], ["Mg", 0.5709, 0.4937, 0.2135], ["O", 0.0762, 0.0667, 0.1698], ["O", 0.5705, 0.3862, 0.6297], ["Mg", 0.734, 0.6155, 0.9839], ["Mg", 0.8263, 0.5587, 0.4936], ["O", 0.043, 0.5558, 0.1915], ["Mg", 0.8707, 0.8501, 0.3648], ["O", 0.6871, 0.45, 0.0768], ["Mg", 0.6279, 0.7123, 0.329], ["O", 0.4006, 0.5006, 0.9065], ["O", 0.4869, 0.6922, 0.2256], ["O", 0.6676, 0.0057, 0.8942], ["Mg", 0.7625, 0.7348, 0.7139], ["Mg", 0.2366, 0.2114, 0.4223], ["O", 0.8097, 0.9399, 0.1273], ["Mg", 0.0707, 0.2184, 0.063], ["O", 0.5578, 0.1022, 0.294], ["O", 0.9054, 0.6119, 0.0229], ["Ta", 0.4075, 0.8383, 0.1546], ["O", 0.8264, 0.3717, 0.49], ["O", 0.9889, 0.7827, 0.2314], ["Ta", 0.1862, 0.5279, 0.4782], ["O", 0.1904, 0.8852, 0.6048], ["Mg", 0.6482, 0.3476, 0.4566], ["O", 0.305, 0.209, 0.2583], ["O", 0.0577, 0.8709, 0.9567], ["O", 0.5858, 0.5237, 0.3863], ["Mg", 0.3989, 0.345, 0.6106], ["Mg", 0.5765, 0.8384, 0.55], ["Mg", 0.9832, 0.4135, 0.346], ["O", 0.0589, 0.298, 0.6523], ["O", 0.9714, 0.8638, 0.5031], ["O", 0.9719, 0.9708, 0.7243], ["Mg", 0.4999, 0.1045, 0.4617], ["O", 0.1518, 0.3683, 0.403], ["O", 0.3371, 0.8981, 0.2955], ["O", 0.8085, 0.6854, 0.3631], ["O", 0.4794, 0.2338, 0.0176], ["Mg", 0.5441, 0.5635, 0.5542]]}, "run_times": ["r²SCAN and HSE06 on the channel's crystal in our DFT code (4 atoms): 11 s on 16 vCPUs (Intel Xeon).", "melt, quench and vibrations of the glass with PET-MAD, 6 runs (115 atoms): 1,229 to 3,295 s each on 4 vCPUs (AMD EPYC, Intel Xeon).", "r²SCAN relaxation of the glass in our DFT code, 6 runs (115 atoms): 214 to 335 s each on 16 vCPUs (AMD EPYC, Intel Xeon).", "levels of the glass in our DFT code, once with HSE06 and twice with dielectric-dependent PBE0, 6 runs (115 atoms): 270 to 458 s each on 16 vCPUs (AMD EPYC, Intel Xeon).", "melt and quench of the insulator on the channel with PET-MAD, 10 runs (292 atoms): 1,232 to 1,845 s each on 16 vCPUs (AMD EPYC, Intel Xeon).", "r²SCAN relaxation of the stack in our DFT code, 10 runs (382 atoms): 300 to 1,001 s each on 16 vCPUs (AMD EPYC, Intel Xeon)."]}